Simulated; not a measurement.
{"formula": "BaIrCuZn", "space_group": "R3m", "property": "relaxed structure and formation energy", "method": {"name": "r²SCAN", "program": "our DFT code", "known_error": "On alloys and other crystals with few anions or none in our tests, it missed measured formation enthalpies by 0.05 eV per atom and volumes by 1.5% on average. Its competing phases and elements may have used any of our builds. Put on one zero, their energies agreed within 0.13 meV per atom in nine of ten, but about one magnetic run in fifty ended in another state."}, "notes": ["A learned potential took the relaxation's first steps, and DFT finished it. No distortion of lower symmetry was looked for, except any that an order of spins or orbitals brings, so the crystal may be unstable against one.", "The values with spin–orbit coupling rest on a further run, with no atom moved. All the others leave it out. In our tests on six compounds, our DFT code and VASP differed by 0.01 eV per atom on average in the coupling's effect on the formation energy.", "The hull is built from a list of measured and predicted phases of these elements, in the same method. Most of those were relaxed by a learned potential and then loosely by DFT, which in a few left the potential's cell as it was.", "In our tests the cohesive energies of 22 transition metals missed by 0.4 eV per atom on average, and a compound carries its elements' errors in proportion.", "The states at the Fermi level are averaged over about 0.1 eV.", "The formation energy is relative to bcc Ba, fcc Ir, fcc Cu and hcp Zn.", "Our list of phases has no other structure of this formula, so none was compared."], "structure": {"cell": {"a": 4.366, "c": 16.528}, "sites": [["Ba", "3a", 0, 0, 0], ["Ir", "3a", 0, 0, 0.1863], ["Cu", "3a", 0, 0, 0.8187], ["Zn", "3a", 0, 0, 0.5094]], "relaxed_in": "r²SCAN", "before_relaxation": {"source": "a calculated one from the Alexandria database", "space_group": "R3m", "cell": {"a": 4.417, "c": 16.685}, "sites": [["Ba", "3a", 0, 0, 0], ["Ir", "3a", 0, 0, 0.1882], ["Cu", "3a", 0, 0, 0.8181], ["Zn", "3a", 0, 0, 0.5104]]}}, "values": {"formation_energy_eV_per_atom": -0.235, "energy_above_hull_meV_per_atom": 37, "cohesive_energy_eV_per_atom": 3.87, "band_gap_eV": 0.0, "states_at_fermi_level_per_eV_per_atom": 0.5, "unenhanced_sommerfeld_coefficient_mJ_per_K2_per_mol_of_atoms": 1.19, "density_g_per_cm3": 8.37, "volume_Å3_per_atom": 22.73, "magnetic_order": "none", "formation_energy_with_spin_orbit_eV_per_atom": -0.224, "band_gap_with_spin_orbit_eV": 0.0, "states_at_fermi_level_with_spin_orbit_per_eV_per_atom": 0.51, "dimensions_of_bonding": 3, "is_polar": true, "nearest_neighbours_Å": {"Ir–Zn": 2.53, "Cu–Zn": 2.55, "Ba–Cu": 3.0}, "neighbours": {"Ba": "4 Cu (1 at 3.00 and 3 at 3.56 Å), 4 Ir (1 at 3.08 and 3 at 3.50 Å) and 6 Zn (3 at 3.62 and 3 at 3.85 Å)", "Ir": "3 Zn at 2.53 Å, 3 Cu at 2.58 Å and 4 Ba (1 at 3.08 and 3 at 3.50 Å)", "Cu": "3 Zn at 2.55 Å, 3 Ir at 2.58 Å and 4 Ba (1 at 3.00 and 3 at 3.56 Å)", "Zn": "3 Ir at 2.53 Å, 3 Cu at 2.55 Å and 6 Ba (3 at 3.62 and 3 at 3.85 Å)"}, "lowest_mixture_of_other_formulas": [{"formula": "BaIrZn3", "space_group": "Imma", "share_of_atoms": 0.312, "formation_energy_eV_per_atom": -0.393, "structure_is_from": "OQMD"}, {"formula": "Ba2IrZn", "space_group": "R3m", "share_of_atoms": 0.25, "formation_energy_eV_per_atom": -0.323, "structure_is_from": "OQMD"}, {"formula": "Cu", "share_of_atoms": 0.25}, {"formula": "BaIr2", "space_group": "P4_332", "share_of_atoms": 0.188, "formation_energy_eV_per_atom": -0.362, "structure_is_by_analogy": true}], "energy_above_that_mixture_meV_per_atom": 37}, "notes_on_the_results": {"notes": ["No lower state came from starting with parallel or opposed spins."]}, "run_times": {"relaxation_and_ground_state": ["The learned potential PET-MAD, first guess at the structure, which DFT may not use (4 atoms): 11 s on 4 vCPUs (Intel Xeon).", "Our DFT code, r²SCAN single point, 8 runs: from 6 s (4 atoms, 320 k-points, light settings) to 33 s (8 atoms, 160 k-points, spin-polarised, light settings) on 4 vCPUs, summing to 1.9 min.", "Our DFT code, r²SCAN single point (8 atoms, 256 k-points, spin-polarised, light settings): 13 s on 16 vCPUs (AMD EPYC).", "Our DFT code, r²SCAN relaxation (4 atoms, 500 k-points, 6 steps): 19 s on 4 vCPUs (AMD EPYC).", "Our DFT code, r²SCAN relaxation (4 atoms, 2,560 k-points, 5 steps): 18 s on 16 vCPUs (AMD EPYC).", "Our DFT code, r²SCAN single point with band energies (4 atoms, 675 k-points, bands at 264 k-points): 27 s on 4 vCPUs (AMD EPYC).", "Our DFT code, r²SCAN single point with density of states (4 atoms, 1,568 k-points): 27 s on 4 vCPUs (AMD EPYC).", "Our DFT code, r²SCAN+SOC single point with density of states (4 atoms, 1,568 k-points): 25 s on 16 vCPUs (AMD EPYC).", "Together these used 28 vCPU-minutes."]}}